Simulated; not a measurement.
{"formula": "NbVWMo2", "space_group": "P2_1/m", "property": "orbital make-up of the electronic states", "method": {"name": "r²SCAN, with Löwdin's projections of the states", "program": "our DFT code", "known_error": "In our tests on 61 crystals, our DFT code and VASP agreed within 0.05 eV on a centre and 1 point on a share nine times in ten, but another choice of orbitals often changes a share by 10 to 60% of itself, and typically moves a centre by 0.1 eV, or by 0.3 for an early metal's d and 0.7 for a metal's p."}, "notes": ["Our DFT code projects the states on free atoms' orbitals, made orthogonal by Löwdin's method, and our own script averages over energy, so counts and shares are approximate.", "A shell's centre is the mean energy of the middle 80% of its filled states, over all its element's atoms, and its marks are the means around their 10% and 90% points. Its count includes its share of the bonds, so a formally empty shell has one too.", "Energies are from the Fermi level, and states are counted down to −17 eV. A shell may have gaps between its marks, so its centre is a mean and needn't be a level. Weight in a distant band can pull a mark far out, and the centre too.", "Densities of states are of both spins, and are converged to about 5%, except beside narrow peaks and in dips. Those at the Fermi level are averaged over about 0.1 eV, so beside a steep edge they take in its tail.", "The rest of the states lies in shells that aren't named, such as most elements' outer s, or in no orbital, as between the atoms. Most metals' empty p shells aren't projected on, so their neighbours' counts and shares take in part of that weight.", "These states are calculated without spin–orbit coupling, which would split W 5d."], "structure": {"cell": {"a": 5.225, "b": 4.468, "c": 6.84, "beta": 101.78}, "sites": [["Nb", "2e", 0.0469, 0.25, 0.349], ["V", "2e", 0.2565, 0.25, 0.7551], ["W", "2e", 0.6445, 0.25, 0.5502], ["Mo", "2e", 0.4521, 0.25, 0.1467], ["Mo", "2e", 0.8475, 0.25, 0.9493]], "relaxed_in": "r²SCAN", "starting_structure": "a calculated one from the Alexandria database"}, "values": {"filled_shells": {"Nb 4d": {"electrons_per_atom": 4.3, "centre_eV": -2.19, "lower_mark_eV": -4.2, "upper_mark_eV": -0.6}, "V 3d": {"electrons_per_atom": 3.8, "centre_eV": -1.54, "lower_mark_eV": -3.6, "upper_mark_eV": -0.4}, "W 5d": {"electrons_per_atom": 4.9, "centre_eV": -2.45, "lower_mark_eV": -4.2, "upper_mark_eV": -0.8}, "Mo 4d": {"electrons_per_atom": 5.2, "centre_eV": -2.43, "lower_mark_eV": -4.1, "upper_mark_eV": -0.8}}, "states_at_the_fermi_level_per_eV_per_atom": 0.53, "mean_states_per_eV_per_atom_in_ranges_from_the_fermi_level": {"−1.5 to 0 eV": 1.19, "−0.3 to 0 eV": 0.63, "0 to 0.3 eV": 0.47, "0 to 1.5 eV": 0.62}, "shares_at_the_fermi_level_percent": {"V 3d": 27, "Mo 4d": 26, "Nb 4d": 15, "W 5d": 12, "the rest": 20}, "states_at_the_fermi_level_per_eV_per_atom_of_its_element": {"Nb 4d": 0.39, "V 3d": 0.71, "W 5d": 0.32, "Mo 4d": 0.34}}, "ground_state": {"method": "r²SCAN", "program": "our DFT code", "energy_above_hull_meV_per_atom": 48, "magnetic_order": "none"}, "notes_on_the_results": {"notes": ["Within 1.5 eV of the Fermi level the density of states, per eV and atom and averaged over about 0.1 eV, is highest (1.57) at −1.00 eV. It stays above half of that from −2.78 to −0.28 eV, which reaches beyond those 1.5 eV. Within 1.5 eV of the Fermi level it is lowest (0.44) at +0.25 eV."]}, "run_times": {"this_property": ["Our DFT code, r²SCAN single point with density of states (10 atoms, 336 k-points, 1,950-point k-mesh for the density of states): 34 s on 16 vCPUs (AMD EPYC)."]}}